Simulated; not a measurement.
{"formula": "KZnScCl6", "space_group": "P-31c", "property": "band gap", "method": {"name": "HSE06, without phonons or spin–orbit coupling, but for the values that name the coupling", "program": "dft"}, "structure": {"cell": {"a": 6.413, "c": 13.47}, "sites": [["K", "2b", 0, 0, 0], ["Zn", "2c", "1/3", "2/3", 0.25], ["Sc", "2d", "2/3", "1/3", 0.25], ["Cl", "12i", 0.0037, 0.3728, 0.1448]], "relaxed_in": "r²SCAN+rVV10", "starting_structure": "a calculated one from the Alexandria database"}, "values": {"band_gap_eV": 5.33, "gap_type": "direct", "valence_top_at": "Γ", "conduction_bottom_at": "Γ", "least_direct_gap_eV": 5.33, "band_gap_with_spin_orbit_eV": 5.3}, "ground_state": {"method": "r²SCAN+rVV10", "program": "dft", "energy_above_hull_meV_per_atom": 15, "band_gap_eV": 4.19, "magnetic_order": "none"}, "notes_on_the_results": {"notes": ["The gap with spin–orbit coupling is HSE06's, less the 0.03 eV that the coupling takes from the gap in r²SCAN on this structure."], "on_the_method": {"known_error": "In our tests on ten ionic halides to which it gave 4 to 6 eV, HSE06 was 1.1 to 2.6 eV narrower than the measured band gap."}}, "run_times": {"this_property": ["HSE06 single point with band energies (18 atoms, 12 k-points, bands at 4 k-points): 14 s on 16 vCPUs (AMD EPYC).", "r²SCAN single point, 2 runs (18 atoms): 9 s (32 k-points) and 20 s (108 k-points) on 4 vCPUs (Intel Xeon).", "r²SCAN single point with band energies (18 atoms, 32 k-points, bands at 38 k-points): 9 s on 16 vCPUs (Intel Xeon).", "r²SCAN single point with band energies (18 atoms, 32 k-points, bands at 15 k-points): 17 s on 4 vCPUs (Intel Xeon).", "r²SCAN+SOC single point with band energies (18 atoms, 32 k-points, with a search for the band edges over many further k-points): 18 s on 16 vCPUs (Intel Xeon).", "Together these used 14 vCPU-minutes.", "Of these, the runs added for a study of the band edges with spin–orbit coupling (methods run: r²SCAN, r²SCAN+SOC) used 10 vCPU-minutes.", "A calculation may also rest on runs that weren't added for it."]}}